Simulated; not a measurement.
{"formula": "NaCu3TiS4", "space_group": "P-43m", "property": "refractive index and optical absorption", "method": {"name": "r²SCAN by independent particles, moved to HSE06's gap, without excitons, local fields, phonons or spin–orbit coupling", "program": "dft", "known_error": "In our tests on 54 crystals with direct gaps over 1.2 eV, it missed the refractive index measured below the gap by 3% on average, while Abbe numbers were about a quarter too high, and absorption near the edge was often only half the measured."}, "notes": ["The onsets share the error of HSE06's gap. In our tests on nine compounds of Cu with an early transition metal, HSE06 was usually too wide, by 0.3 eV on average, and in two such oxides of Ag it was within 0.25.", "Coordinates of k are in the reciprocal axes of the conventional cell.", "The remaining notes are on the crystal's structure and ground state.", "r²SCAN puts Cu's and Ag's filled d levels too high, so such a compound's gap is typically 0.6 to 1.1 eV too narrow, and can close."], "caution": "Some of these results are doubtful; see the notes after them.", "values": {"refractive_index_at_long_wavelengths": 2.41, "electronic_permittivity": 5.79, "refractive_index_at_589_nm": 2.59, "abbe_number": 9.3, "onset_of_direct_absorption_at_1_per_μm_eV": 3.21, "onset_above_band_gap_eV": 0.48, "onset_of_direct_absorption_at_10_per_μm_eV": 3.3, "direct_absorption_at_589_nm_per_μm": 0, "efficiency_of_an_ideal_solar_cell_0.5_μm_thick_by_direct_absorption_percent": 2.3}, "structure": {"cell": {"a": 5.614}, "sites": [["Na", "1a", 0, 0, 0], ["Cu", "3c", 0, 0.5, 0.5], ["Ti", "1b", 0.5, 0.5, 0.5], ["S", "4e", 0.2688, 0.2688, 0.2688]], "relaxed_in": "r²SCAN", "starting_structure": "a calculated one, made by putting other elements into a structure from the Materials Project or the Crystallography Open Database and relaxing it with the learned potential PET-OMat"}, "ground_state": {"method": "r²SCAN", "program": "dft", "energy_above_hull_meV_per_atom": 0, "magnetic_order": "none"}, "notes_on_the_results": {"notes": ["Every transition is moved up by 0.96 eV, which makes the least direct gap 3.14 eV, as in HSE06. The band gap in HSE06 is 2.74 eV, and without phonons nothing is absorbed between the two.", "The transition across r²SCAN's least direct gap, at a point near k = (0.5, 0.5, 0.27), is forbidden or nearly so: its Kane energy 2|p|²/m is under 0.01 eV. The first transition at that point whose mean Kane energy is 1 eV or more lies 2.32 eV higher.", "Up to 10 eV, the mean ε₂, smoothed by 0.1 eV, has 6 peaks, of which the lowest in energy and the most prominent are 8.5 at 3.9 eV, 9.3 at 4.4 eV, 9.0 at 7.0 eV and 5.7 at 8.1 eV.", "Sunlight (AM1.5G) offers 3.7 mA/cm² above the band gap of 2.74 eV, of which a film 500 nm thick on a mirror, with no reflection at its front, absorbs 1.1 by direct transitions. With only the radiative loss of a perfect absorber with that gap, a film's efficiency would be 2.3%. With so indirect a gap a real film also absorbs with a phonon's help, as silicon does, and could be far more efficient.", "Spin–orbit coupling, which is left out, narrows the band gap by 0.05 eV, and may move the onsets by as much."]}, "run_times": {"this_property": ["HSE06 single point with band energies (9 atoms, 54 k-points, bands at 6 k-points): 12 s on 16 vCPUs (AMD EPYC).", "r²SCAN single point with independent-particle optics (9 atoms, 5×5×5 k-mesh, 91 bands, k·p interpolation between the k-points): 22 s on 4 vCPUs (AMD EPYC).", "r²SCAN single point with independent-particle optics (9 atoms, 5×5×5 k-mesh, 1 k-point for the optics, 20 empty bands): 11 s on 4 vCPUs (AMD EPYC).", "Together these used 5.4 vCPU-minutes."]}}